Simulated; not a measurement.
{"formula": "MgCo2Ga", "space_group": "P4/mmm", "property": "orbital make-up of the electronic states", "method": {"name": "r²SCAN, with Löwdin's projections of the states", "program": "our DFT code", "known_error": "In our tests on 61 crystals, our DFT code and VASP agreed within 0.05 eV on a centre and 1 point on a share nine times in ten, but another choice of orbitals often changes a share by 10 to 60% of itself, and typically moves a centre by 0.1 eV, or by 0.3 for an early metal's d and 0.7 for a metal's p."}, "notes": ["Our DFT code projects the states on free atoms' orbitals, made orthogonal by Löwdin's method, and our own script averages over energy, so counts and shares are approximate.", "A shell's centre is the mean energy of the middle 80% of its filled states, over all its element's atoms, and its marks are the means around their 10% and 90% points. Its count includes its share of the bonds, so a formally empty shell has one too.", "Energies are from the Fermi level, and states are counted down to −12 eV, or −17 for Ga 4s and Ga 4p. A shell may have gaps between its marks, so its centre is a mean and needn't be a level. Weight in a distant band can pull a mark far out, and the centre too.", "Densities of states are of both spins, and are converged to about 5%, except beside narrow peaks and in dips. Those at the Fermi level are averaged over about 0.1 eV, so beside a steep edge they take in its tail.", "The rest of the states lies in shells that aren't named, such as most elements' outer s, or in no orbital, as between the atoms. Most metals' empty p shells aren't projected on, so their neighbours' counts and shares take in part of that weight.", "The remaining notes are on the crystal's structure and ground state.", "r²SCAN puts the magnetic metals Cr, Fe and Co too low in energy beside many of their compounds, so one that has been made can seem unstable, most of all where that element is among its competing phases.", "r²SCAN can give a metal moments that are too large, or that the real one lacks, and can choose the wrong order."], "caution": "The crystal's structure or ground state is in some doubt; see the notes after the results.", "structure": {"cell": {"a": 2.985, "c": 5.874}, "sites": [["Mg", "1a", 0, 0, 0], ["Co", "2h", 0.5, 0.5, 0.2756], ["Ga", "1b", 0, 0, 0.5]], "relaxed_in": "r²SCAN", "starting_structure": "a calculated one from the Alexandria database"}, "values": {"filled_shells": {"Co 3d": {"electrons_per_atom": 8.0, "centre_eV": -1.7, "lower_mark_eV": -3.3, "upper_mark_eV": -0.5}, "Ga 4s": {"electrons_per_atom": 1.2, "centre_eV": -7.11, "lower_mark_eV": -9.9, "upper_mark_eV": -3.0}, "Ga 4p": {"electrons_per_atom": 2.7, "centre_eV": -3.74, "lower_mark_eV": -7.7, "upper_mark_eV": -0.9}}, "states_at_the_fermi_level_per_eV_per_atom": 0.45, "mean_states_per_eV_per_atom_in_ranges_from_the_fermi_level": {"−1.5 to 0 eV": 1.42, "−0.3 to 0 eV": 0.67, "0 to 0.3 eV": 0.39, "0 to 1.5 eV": 0.41}, "shares_at_the_fermi_level_percent": {"Co 3d": 72, "Ga 4p": 10, "Ga 4s": 1, "the rest": 18}, "states_at_the_fermi_level_per_eV_per_atom_of_its_element": {"Co 3d": 0.64, "Ga 4s": 0.01, "Ga 4p": 0.17}}, "ground_state": {"method": "r²SCAN", "program": "our DFT code", "energy_above_hull_meV_per_atom": 161, "magnetic_order": "antiferromagnetic"}, "repeats": [{"of": "the analysis of the shells", "report": ["Our own script projected VASP's r²SCAN states of our DFT code's structure on free atoms' orbitals, made orthogonal by Löwdin's method, so counts and shares are approximate.", "Filled states per atom, of the shells that this analysis covers, with their centre, and in brackets their mean energies around the 10% and the 90% mark: Co 3d, 8.0 electrons at −1.73 eV (−3.34 to −0.50); Ga 4s, 1.2 electrons at −7.13 eV (−9.94 to −2.97); Ga 4p, 2.7 electrons at −3.77 eV (−7.69 to −0.93).", "Energies are from the Fermi level, and states are counted down to −12 eV, or −17 for Ga 4s and Ga 4p. A shell may have gaps between its marks, and a little weight in a distant band can pull either one far out."]}, {"of": "the analysis of the Fermi level", "report": ["Our own script projected VASP's r²SCAN states of our DFT code's structure on free atoms' orbitals, made orthogonal by Löwdin's method, so counts and shares are approximate.", "States at the Fermi level, per eV and per atom of each element: Co 3d 0.595, Ga 4s 0.010 and Ga 4p 0.172. So the states there are 70% Co 3d, 1% Ga 4s, 10% Ga 4p and 19% in other orbitals.", "All the states, of both spins, per eV and atom: 0.422 at the Fermi level. Below it they average 0.628 over 0.3 eV and 1.405 over 1.5 eV, and above it 0.383 and 0.410.", "Within 1.5 eV of the Fermi level, and averaged over about 0.1 eV, that density is highest (2.22) at −0.95 eV, and stays above half of that from −1.98 to −0.28 eV, which reaches beyond those 1.5 eV. It is lowest (0.24) at +0.60 eV."]}], "notes_on_the_results": {"notes": ["Within 1.5 eV of the Fermi level the density of states, per eV and atom and averaged over about 0.1 eV, is highest (2.24) at −0.95 eV. It stays above half of that from −1.98 to −0.28 eV, which reaches beyond those 1.5 eV. Within 1.5 eV of the Fermi level it is lowest (0.24) at +0.60 eV.", "The remaining notes are on the crystal's structure and ground state.", "Another structure of this formula, one built by analogy with a form of MgNi₂Ga, in space group Fm-3m, lies 9 meV per atom below the crystal.", "In its magnetic order, a distortion strains the crystal by up to 2.0%, which is averaged out in the structure that is given."]}, "run_times": {"this_property": ["Our DFT code, r²SCAN single point with density of states (8 atoms, 432 k-points, 2,662-point k-mesh for the density of states, spin-polarised): 59 s on 16 vCPUs (AMD EPYC)."]}}